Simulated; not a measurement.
{"material": "amorphous SiO₂/largely crystalline HfO₂ with an oxide layer of 75% Mo and 25% Gd", "family": "dipole layers between amorphous silica and largely crystalline hafnia", "design": {"dopant": "Mo", "codopant": "Gd", "share": 25}, "added_cations_1e14_per_cm2": {"Gd": 1.81, "Mo": 5.44}, "method": "Learned potentials made this structure. NEP89 quenched the two films, and PET-MAD relaxed them, and then, with every mass set to 25 u, melted the middle of the stack at 5000 K, held it at 3200 K for 4.5 ps, cooled it to 1400 K in 9 ps and then to 100 K, and relaxed it. r²SCAN in VASP at 420 eV (PAW, Γ point, dipole correction) then relaxed it for up to 12 steps, towards 0.12 eV/Å. Atoms tagged 0 stayed where the potentials put them, and those tagged 2 moved as one body. A threshold shift is the vacuum step of a blank, which is the same stack with a layer of HfO₂, less this stack's. The learned potential is poor for open 4f shells, so it melted Y in place of Gd, and only the DFT relaxation tells the two apart. There Gd is trivalent, with its 4f electrons held in the core, so their levels are left out of the gap. Our DFT code has no PAW file of Eu, Gd or Yb with 4f in the core, so VASP calculated these cells. The undoped ones are our DFT code's.", "check_against_measurements": "This method missed its check: for six elements, differences between mean shifts were 0.32 V off, where 0.25 was allowed and predicting no change gives 0.44. That supports a large change's direction, and not its size. The other quantities are unchecked. Measured with Gd alone, in other stacks: about −0.35 V from a cap of unknown dose, though +0.11 V without the gate's silicon overlayer (Caraveo-Frescas et al., Applied Physics Letters, 2012). No measured shift was compared for Mo.", "limits": "There is no silicon channel, gate metal or fixed charge, and the layer was put at the interface by hand. The potentials have no explicit long-range electrostatics. PET-MAD's energies favour large dipoles more than r²SCAN's do, so it probably exaggerates differences between layers. The slab's free faces can set its gap. The melt's height is fixed by an assumed volume for each oxide, which the added thickness mostly repeats.", "note": "This is one small glass. Its step scatters from glass to glass by 0.6 to 1.2 V, depending on the layer, so only the mean of many is a prediction. A state's shares are of its weight inside VASP's PAW spheres, and another division would give other shares.", "zero_of_the_shifts": "The blank only adds HfO₂ to HfO₂, which should shift nothing, yet its vacuum step lies 0.26 ± 0.05 V from that of the stack with no layer, for an unknown cause. So the zero of these shifts is unsure by about that much, and those from the blank were mostly more negative than the measured ones.", "threshold_shift_of_all_cells_V": {"mean": -0.372, "standard_error": 0.076, "cells": 127, "mean_from_the_stack_with_no_layer": -0.111}, "r2SCAN": {"vacuum_step_hafnia_less_silica_eV": -2.41, "slab_gap_eV": 1.051, "highest_filled_state_shares": {"O": 0.98, "Si": 0.02, "Hf": 0.0, "Gd": 0.0, "Mo": 0.0}, "lowest_empty_state_shares": {"O": 0.22, "Si": 0.0, "Hf": 0.08, "Gd": 0.0, "Mo": 0.7}, "threshold_shift_V": 0.851, "largest_force_left_eV_per_angstrom": 0.487, "dopants": {"Gd": {"effective_coordination_number": 4.37, "oxygen_bond_angstrom": 2.218, "share_of_its_oxygens_on_Si": 0.7, "share_of_its_oxygens_on_Hf": 0.1}, "Mo": {"effective_coordination_number": 4.23, "oxygen_bond_angstrom": 1.813, "share_of_its_oxygens_on_Si": 0.08, "share_of_its_oxygens_on_Hf": 0.56}}, "Si_O_Si_bridges": 44, "oxygens_on_one_Si": 8, "O_O_bonds": 0}, "structure_from_the_learned_potentials": {"cell_angstrom": [10.5, 10.5, 31.0], "elements": "O O Si O O O O Si Si O O Si O O O Si O O Si Si Si O O Si O O O Si O O Si Si O O O O O Si Si O O O Si Si O O Si O O Si O O O O O O O O O Si O Si Si O O O O Si Si O O Si O Hf O Hf O Hf Hf O O Hf Hf O O O O Hf O O O O O O O Hf O Hf O Hf O Hf O O Hf O O Hf O O O Hf O Hf O O O O O Hf O O O Hf O O O O Hf Hf O Hf Hf Hf O O O Hf O O O O O Hf Gd O O O Mo Mo O O O O Gd O O O O Mo Mo O Mo O O O O Mo O O O O O", "tags": "01110100010100111001001000001100110001001010111011101010000110101111011111221112112122221122211211111212211122222222111112111212122112122221122211111111111111111111111111111", "positions_angstrom": [[2.293, 9.936, 7.448], [7.818, 0.464, 10.238], [6.776, 8.583, 13.787], [5.614, 7.353, 10.634], [10.026, 10.475, 7.653], [9.981, 6.449, 12.382], [7.614, 9.796, 6.344], [3.198, 8.731, 6.853], [0.568, 2.601, 8.921], [0.844, 10.026, 19.829], [9.346, 1.275, 5.556], [3.748, 1.498, 10.652], [1.461, 1.271, 8.929], [9.196, 4.045, 5.688], [5.863, 3.038, 12.802], [6.474, 6.143, 10.039], [5.329, 8.567, 13.008], [6.15, 9.936, 8.5], [1.002, 10.329, 8.347], [6.827, 3.873, 11.809], [3.392, 6.002, 7.73], [3.493, 7.612, 8.006], [7.768, 4.864, 12.701], [0.441, 7.893, 6.053], [5.853, 1.203, 6.538], [0.282, 7.858, 7.695], [1.754, 5.787, 7.796], [6.083, 5.442, 6.995], [9.322, 8.727, 11.454], [5.118, 0.607, 10.794], [0.398, 6.431, 8.505], [9.341, 2.633, 6.477], [6.008, 4.723, 10.696], [3.63, 2.068, 9.088], [2.081, 8.043, 5.781], [0.166, 2.857, 7.379], [4.703, 9.292, 6.372], [3.175, 3.56, 9.596], [6.062, 10.117, 6.883], [10.09, 9.16, 5.472], [4.927, 4.632, 14.701], [6.029, 2.026, 8.999], [4.537, 7.754, 11.759], [9.2, 10.286, 6.248], [1.165, 9.427, 9.708], [1.546, 3.755, 9.506], [2.148, 9.488, 11.004], [9.614, 5.577, 7.909], [1.23, 8.617, 12.083], [5.694, 3.318, 14.36], [9.737, 2.376, 9.743], [6.267, 6.156, 8.438], [3.881, 6.549, 12.558], [4.55, 5.86, 6.528], [2.583, 0.534, 11.314], [10.116, 6.56, 5.541], [7.469, 5.895, 6.222], [5.995, 3.833, 6.999], [8.076, 2.392, 7.456], [6.312, 0.578, 9.672], [7.622, 9.902, 13.803], [9.087, 5.544, 6.333], [8.796, 1.65, 10.831], [3.85, 4.76, 8.699], [7.929, 4.537, 19.728], [3.526, 8.684, 10.918], [7.99, 6.37, 10.605], [10.497, 7.669, 11.379], [6.465, 2.39, 7.481], [7.753, 2.825, 11.113], [0.466, 6.789, 10.063], [8.37, 6.294, 12.209], [6.172, 4.584, 21.8], [7.983, 0.749, 21.42], [4.448, 0.517, 23.519], [7.94, 1.778, 25.098], [4.392, 2.354, 19.963], [1.006, 3.81, 21.287], [9.392, 3.234, 18.986], [6.186, 2.93, 25.526], [8.631, 2.666, 17.12], [9.751, 8.676, 19.955], [9.686, 4.364, 23.995], [1.15, 6.922, 16.497], [4.448, 5.766, 23.513], [9.693, 0.488, 25.472], [0.937, 0.522, 23.514], [4.442, 7.026, 25.095], [9.83, 4.659, 17.446], [9.614, 1.816, 21.859], [9.696, 8.179, 25.524], [7.944, 8.494, 23.711], [4.445, 8.493, 23.706], [6.17, 1.768, 21.64], [4.08, 0.806, 17.527], [4.441, 1.779, 25.098], [7.887, 1.992, 19.743], [4.454, 5.835, 21.372], [7.747, 9.571, 19.907], [6.211, 3.193, 20.114], [6.292, 9.688, 21.871], [0.938, 1.779, 25.096], [7.588, 7.315, 13.181], [0.937, 3.246, 23.705], [0.94, 7.03, 25.091], [2.681, 9.978, 21.66], [2.417, 5.328, 18.394], [2.59, 8.926, 19.817], [6.197, 0.488, 25.469], [4.44, 3.24, 23.703], [2.69, 5.737, 25.457], [9.693, 9.616, 23.998], [7.936, 5.772, 23.514], [2.689, 4.36, 23.992], [7.938, 3.245, 23.707], [0.932, 5.77, 23.511], [4.929, 4.96, 19.588], [0.213, 4.822, 19.754], [3.895, 7.531, 20.513], [0.416, 6.159, 18.296], [9.512, 1.026, 15.225], [2.69, 8.177, 25.523], [2.76, 4.777, 21.733], [4.161, 1.089, 21.412], [9.667, 4.472, 21.957], [6.191, 5.737, 25.471], [9.186, 7.209, 21.061], [6.19, 8.178, 25.528], [7.523, 7.664, 17.004], [6.196, 9.612, 24.0], [7.948, 0.521, 23.516], [0.767, 0.781, 21.39], [8.116, 5.666, 21.396], [6.189, 4.363, 23.997], [2.344, 2.084, 21.72], [9.688, 2.93, 25.524], [2.69, 0.487, 25.465], [7.942, 7.026, 25.099], [2.689, 2.928, 25.523], [4.574, 6.084, 16.925], [9.646, 9.798, 21.764], [0.943, 8.496, 23.701], [9.687, 5.738, 25.467], [2.694, 9.612, 23.998], [4.602, 6.673, 14.553], [1.078, 7.559, 19.655], [3.647, 3.38, 16.931], [7.18, 3.375, 15.102], [8.68, 0.622, 16.669], [8.622, 4.2, 15.925], [9.673, 1.172, 12.058], [2.463, 9.122, 17.75], [4.652, 9.914, 19.911], [9.796, 4.233, 14.749], [9.683, 9.988, 13.219], [6.356, 7.998, 15.307], [4.999, 1.996, 15.08], [0.676, 9.465, 15.266], [5.883, 3.245, 17.961], [6.058, 8.726, 20.257], [5.22, 1.861, 16.908], [3.554, 3.084, 11.165], [1.841, 8.536, 16.152], [6.33, 7.121, 21.137], [9.264, 7.468, 18.246], [7.897, 5.861, 16.186], [9.736, 0.58, 18.033], [4.018, 4.782, 17.926], [6.269, 8.003, 18.547], [3.193, 8.315, 15.098], [6.738, 0.852, 16.945], [8.42, 9.316, 16.473], [0.533, 2.381, 19.895]]}, "structure_after_r2SCAN": {"cell_angstrom": [10.5, 10.5, 31.0], "elements": "O O Si O O O O Si Si O O Si O O O Si O O Si Si Si O O Si O O O Si O O Si Si O O O O O Si Si O O O Si Si O O Si O O Si O O O O O O O O O Si O Si Si O O O O Si Si O O Si O Hf O Hf O Hf Hf O O Hf Hf O O O O Hf O O O O O O O Hf O Hf O Hf O Hf O O Hf O O Hf O O O Hf O Hf O O O O O Hf O O O Hf O O O O Hf Hf O Hf Hf Hf O O O Hf O O O O O Hf Gd O O O Mo Mo O O O O Gd O O O O Mo Mo O Mo O O O O Mo O O O O O", "tags": "01110100010100111001001000001100110001001010111011101010000110101111011111221112112122221122211211111212211122222222111112111212122112122221122211111111111111111111111111111", "positions_angstrom": [[2.293, 9.936, 7.448], [7.733, 0.579, 10.348], [6.356, 8.467, 13.855], [5.489, 7.319, 10.547], [10.026, 10.475, 7.653], [9.843, 6.472, 12.429], [7.614, 9.796, 6.344], [3.198, 8.731, 6.853], [0.568, 2.601, 8.921], [0.027, 9.739, 19.85], [9.346, 1.275, 5.556], [3.678, 1.48, 10.642], [1.461, 1.271, 8.929], [9.196, 4.045, 5.688], [5.816, 2.919, 12.737], [6.406, 6.116, 10.032], [5.004, 8.309, 12.938], [6.15, 9.936, 8.5], [1.002, 10.329, 8.347], [6.76, 3.912, 11.858], [3.392, 6.002, 7.73], [3.493, 7.612, 8.006], [7.447, 5.046, 12.838], [0.441, 7.893, 6.053], [5.853, 1.203, 6.538], [0.282, 7.858, 7.695], [1.754, 5.787, 7.796], [6.083, 5.442, 6.995], [9.254, 8.719, 11.402], [5.047, 0.588, 10.779], [0.398, 6.431, 8.505], [9.341, 2.633, 6.477], [5.934, 4.694, 10.693], [3.62, 2.074, 9.081], [2.081, 8.043, 5.781], [0.166, 2.857, 7.379], [4.703, 9.292, 6.372], [3.165, 3.566, 9.598], [6.062, 10.117, 6.883], [10.09, 9.16, 5.472], [4.356, 4.384, 14.398], [6.029, 2.026, 8.999], [4.3, 7.664, 11.55], [9.2, 10.286, 6.248], [1.06, 9.44, 9.707], [1.54, 3.764, 9.497], [2.031, 9.501, 10.996], [9.614, 5.577, 7.909], [1.19, 8.546, 12.054], [5.194, 3.078, 14.19], [9.784, 2.338, 9.825], [6.267, 6.156, 8.438], [3.516, 6.436, 12.185], [4.55, 5.86, 6.528], [2.506, 0.536, 11.32], [10.116, 6.56, 5.541], [7.469, 5.895, 6.222], [5.995, 3.833, 6.999], [8.076, 2.392, 7.456], [6.264, 0.58, 9.681], [6.986, 9.904, 14.015], [9.087, 5.544, 6.333], [8.773, 1.726, 10.918], [3.85, 4.76, 8.699], [7.038, 4.319, 19.711], [3.423, 8.734, 10.758], [7.877, 6.393, 10.673], [10.431, 7.648, 11.384], [6.465, 2.39, 7.481], [7.897, 3.038, 11.226], [0.394, 6.753, 10.078], [8.221, 6.388, 12.28], [5.279, 4.272, 21.793], [7.096, 0.461, 21.411], [3.559, 0.22, 23.499], [7.051, 1.482, 25.078], [3.528, 2.016, 19.955], [0.166, 3.521, 21.326], [8.534, 3.03, 19.1], [5.297, 2.633, 25.506], [7.97, 2.306, 17.26], [8.868, 8.433, 19.906], [8.797, 4.068, 23.975], [0.102, 6.789, 16.452], [3.558, 5.47, 23.493], [8.804, 0.192, 25.452], [0.048, 0.226, 23.494], [3.553, 6.73, 25.075], [9.08, 4.375, 17.553], [8.726, 1.488, 21.884], [8.807, 7.883, 25.504], [7.054, 8.198, 23.691], [3.556, 8.197, 23.686], [5.29, 1.468, 21.638], [3.279, 0.632, 17.218], [3.552, 1.482, 25.078], [7.022, 1.761, 19.791], [3.598, 5.538, 21.364], [6.831, 9.273, 19.98], [5.309, 2.89, 20.11], [5.318, 9.384, 21.861], [0.049, 1.483, 25.076], [7.579, 7.571, 13.212], [0.048, 2.95, 23.685], [0.05, 6.733, 25.071], [1.819, 9.655, 21.69], [1.765, 5.272, 18.06], [1.732, 8.653, 19.825], [5.308, 0.192, 25.449], [3.551, 2.944, 23.683], [1.801, 5.44, 25.437], [8.804, 9.32, 23.978], [7.047, 5.476, 23.494], [1.8, 4.063, 23.972], [7.049, 2.949, 23.687], [0.043, 5.473, 23.491], [4.005, 4.642, 19.584], [-0.441, 4.576, 19.773], [3.083, 7.265, 20.514], [-0.31, 5.903, 18.302], [8.953, 0.63, 15.542], [1.801, 7.88, 25.503], [1.908, 4.477, 21.757], [3.305, 0.755, 21.402], [8.777, 4.179, 21.91], [5.302, 5.441, 25.451], [8.284, 6.933, 20.983], [5.301, 7.882, 25.508], [6.72, 7.248, 17.034], [5.307, 9.316, 23.98], [7.059, 0.225, 23.496], [-0.11, 0.492, 21.397], [7.227, 5.412, 21.388], [5.3, 4.067, 23.977], [1.486, 1.768, 21.716], [8.799, 2.634, 25.504], [1.801, 0.191, 25.445], [7.053, 6.73, 25.079], [1.8, 2.632, 25.503], [4.277, 5.756, 16.887], [8.782, 9.496, 21.742], [0.054, 8.2, 23.681], [8.798, 5.442, 25.447], [1.804, 9.316, 23.978], [4.043, 6.44, 14.255], [0.22, 7.296, 19.66], [2.984, 3.251, 16.633], [6.435, 3.06, 15.286], [7.857, 0.209, 16.79], [7.965, 3.832, 16.024], [9.472, 1.131, 12.222], [1.664, 8.822, 17.747], [3.733, 9.638, 19.868], [9.139, 3.764, 14.842], [9.109, 9.868, 13.275], [5.813, 7.638, 15.206], [4.351, 1.776, 14.796], [0.211, 9.296, 15.071], [4.99, 2.992, 17.947], [5.117, 8.399, 20.26], [4.441, 1.691, 16.664], [3.507, 3.066, 11.174], [1.103, 8.227, 16.127], [5.444, 6.788, 21.153], [8.423, 7.148, 18.248], [7.271, 5.518, 16.161], [8.67, -0.038, 18.314], [3.387, 4.554, 17.768], [5.452, 7.724, 18.578], [2.524, 7.694, 15.263], [5.945, 0.657, 16.857], [7.564, 8.935, 16.495], [-0.37, 2.098, 19.954]]}, "run_times": ["melt and quench of 2 cells with the learned potential PET-MAD, 64 runs (173 atoms): 2,677 to 6,083 s each on 4 vCPUs (AMD EPYC, Intel Xeon).", "r²SCAN relaxation in VASP, 128 runs (173 atoms): 1,698 to 10,120 s each on 16 vCPUs (AMD EPYC, Intel Xeon).", "HSE06 single point in VASP, 4 runs (173 atoms): 1,449 to 2,208 s each on 16 vCPUs (AMD EPYC, Intel Xeon)."]}